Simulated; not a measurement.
{"formula": "BaSn2O3", "space_group": "C2/c", "property": "infrared spectrum", "method": {"name": "r²SCAN, from the harmonic vibrations at Γ and the Born charges", "program": "dft", "known_error": "In our tests of r²SCAN on 200 measured infrared and Raman lines of 41 crystals, half of the frequencies were within 1.6% and nine in ten within 7%, soft ones worst, but no intensity was compared with a measurement."}, "notes": ["By symmetry, the optical modes are 8Ag + 10Bg, seen in Raman spectra alone; and 7Au + 8Bu, seen in infrared spectra alone.", "Only a few kinds of bond are examined in naming a mode's motion, so it may also stretch others.", "The lines are at their harmonic, transverse frequencies. Stability away from Γ wasn't calculated. Intensities are areas, averaged over directions and for a mole of the formula as it's written. A relative one has the largest as 100, and is null where symmetry forbids the line. Brackets give the direction of the field that is absorbed. Only the main shares of the kinetic energy are given.", "The values leave out spin–orbit coupling.", "The remaining notes are on the crystal's structure and ground state.", "The gap in r²SCAN is typically 20 to 30% too narrow, by our tests."], "caution": "Some of these results are doubtful; see the notes after them.", "values": {"infrared_active_lines": 15, "strongest_line_cm-1": 415, "its_intensity_km_per_mol": 1319, "total_intensity_km_per_mol": 4466, "highest_polar_longitudinal_frequency_cm-1": 673, "lines": [{"frequency_cm-1": 35, "symmetry": "Bu (⊥ b)", "relative_intensity": 4, "raman_active": false, "kinetic_energy": "O 57%, Ba 24%, Sn 19%"}, {"frequency_cm-1": 48, "symmetry": "Bg", "relative_intensity": null, "raman_active": true, "kinetic_energy": "Ba 87%"}, {"frequency_cm-1": 56, "symmetry": "Bg", "relative_intensity": null, "raman_active": true, "kinetic_energy": "Sn 78%, O 16%"}, {"frequency_cm-1": 57, "symmetry": "Bu (⊥ b)", "relative_intensity": 3, "raman_active": false, "kinetic_energy": "Sn 57%, Ba 34%"}, {"frequency_cm-1": 65, "symmetry": "Au (∥ b)", "relative_intensity": 0, "raman_active": false, "kinetic_energy": "Sn 80%"}, {"frequency_cm-1": 77, "symmetry": "Ag", "relative_intensity": null, "raman_active": true, "kinetic_energy": "Ba 85%"}, {"frequency_cm-1": 94, "symmetry": "Bg", "relative_intensity": null, "raman_active": true, "kinetic_energy": "Sn 93%"}, {"frequency_cm-1": 96, "symmetry": "Ag", "relative_intensity": null, "raman_active": true, "kinetic_energy": "Sn 83%"}, {"frequency_cm-1": 107, "symmetry": "Bu (⊥ b)", "relative_intensity": 3, "raman_active": false, "kinetic_energy": "Sn 51%, Ba 44%"}, {"frequency_cm-1": 124, "symmetry": "Au (∥ b)", "relative_intensity": 8, "raman_active": false, "kinetic_energy": "Ba 56%, Sn 31%"}, {"frequency_cm-1": 138, "symmetry": "Bg", "relative_intensity": null, "raman_active": true, "kinetic_energy": "Ba 66%, Sn 20%"}, {"frequency_cm-1": 143, "symmetry": "Bu (⊥ b)", "relative_intensity": 3, "raman_active": false, "kinetic_energy": "O 43%, Ba 32%, Sn 26%"}, {"frequency_cm-1": 153, "symmetry": "Ag", "relative_intensity": null, "raman_active": true, "kinetic_energy": "Sn 56%, O 41%"}, {"frequency_cm-1": 154, "symmetry": "Au (∥ b)", "relative_intensity": 0, "raman_active": false, "kinetic_energy": "Sn 76%, O 21%"}, {"frequency_cm-1": 154, "symmetry": "Bg", "relative_intensity": null, "raman_active": true, "kinetic_energy": "O 50%, Ba 35%"}, {"frequency_cm-1": 211, "symmetry": "Ag", "relative_intensity": null, "raman_active": true, "kinetic_energy": "Sn 89%"}, {"frequency_cm-1": 228, "symmetry": "Ag", "relative_intensity": null, "raman_active": true, "kinetic_energy": "O 52%, Sn 45%"}, {"frequency_cm-1": 228, "symmetry": "Bg", "relative_intensity": null, "raman_active": true, "kinetic_energy": "Sn 72%, O 23%"}, {"frequency_cm-1": 263, "symmetry": "Bg", "relative_intensity": null, "raman_active": true, "kinetic_energy": "O 95%"}, {"frequency_cm-1": 264, "symmetry": "Au (∥ b)", "relative_intensity": 7, "raman_active": false, "kinetic_energy": "O 76%, Sn 24%"}, {"frequency_cm-1": 281, "symmetry": "Ag", "relative_intensity": null, "raman_active": true, "kinetic_energy": "O 91%"}, {"frequency_cm-1": 300, "symmetry": "Bu (⊥ b)", "relative_intensity": 32, "raman_active": false, "kinetic_energy": "O 91%"}, {"frequency_cm-1": 336, "symmetry": "Au (∥ b)", "relative_intensity": 3, "raman_active": false, "kinetic_energy": "O 87%"}, {"frequency_cm-1": 403, "symmetry": "Bu (⊥ b)", "relative_intensity": 30, "raman_active": false, "kinetic_energy": "O 88%", "motion": "stretches Sn–O"}, {"frequency_cm-1": 408, "symmetry": "Au (∥ b)", "relative_intensity": 48, "raman_active": false, "kinetic_energy": "O 90%", "motion": "stretches Sn–O"}, {"frequency_cm-1": 410, "symmetry": "Bg", "relative_intensity": null, "raman_active": true, "kinetic_energy": "O 94%", "motion": "stretches Sn–O"}, {"frequency_cm-1": 414, "symmetry": "Ag", "relative_intensity": null, "raman_active": true, "kinetic_energy": "O 95%", "motion": "stretches Sn–O"}, {"frequency_cm-1": 415, "symmetry": "Bu (⊥ b)", "relative_intensity": 100, "raman_active": false, "kinetic_energy": "O 89%", "motion": "stretches Sn–O"}, {"frequency_cm-1": 439, "symmetry": "Au (∥ b)", "relative_intensity": 9, "raman_active": false, "kinetic_energy": "O 90%", "motion": "stretches Sn–O"}, {"frequency_cm-1": 500, "symmetry": "Bg", "relative_intensity": null, "raman_active": true, "kinetic_energy": "O 96%", "motion": "stretches Sn–O"}, {"frequency_cm-1": 536, "symmetry": "Ag", "relative_intensity": null, "raman_active": true, "kinetic_energy": "O 97%", "motion": "stretches Sn–O"}, {"frequency_cm-1": 595, "symmetry": "Bu (⊥ b)", "relative_intensity": 87, "raman_active": false, "kinetic_energy": "O 94%", "motion": "stretches Sn–O"}, {"frequency_cm-1": 635, "symmetry": "Bg", "relative_intensity": null, "raman_active": true, "kinetic_energy": "O 94%", "motion": "stretches Sn–O"}]}, "structure": {"cell": {"a": 5.69, "b": 10.822, "c": 8.15, "beta": 90.79}, "sites": [["Ba", "4e", 0, 0.0126, 0.25], ["Sn", "8f", 0.0063, 0.3238, 0.5065], ["O", "4e", 0, 0.6283, 0.25], ["O", "8f", 0.1341, 0.1419, 0.5191]], "relaxed_in": "r²SCAN", "starting_structure": "a calculated one from the Open Quantum Materials Database"}, "ground_state": {"method": "r²SCAN", "program": "dft", "energy_above_hull_meV_per_atom": 83, "magnetic_order": "none"}, "notes_on_the_results": {"notes": ["The second strongest line, at 595 cm⁻¹, is 87% as strong as the strongest, so a small error could make them change places.", "The Born charges, as means over directions and each element's atoms, are 2.88 for Ba, 2.24 for Sn and −2.45 for O. A line's dipole needn't follow from the mean Born charges, since their principal values run from 1.43 to 3.03 for Sn and from −4.63 to −1.40 for O.", "The remaining notes are on the crystal's structure and ground state.", "The crystal's relaxation began in space group P-1 with 12 atoms in the primitive cell, and ended within 0.03 Å of the higher symmetry of space group C2/c."]}, "run_times": {"this_property": ["r²SCAN DFPT Γ-point phonons, permittivity and Born charges with their ground state (12 atoms, 75 k-points, further k-points of its own for the field's response): 69 s on 16 vCPUs (AMD EPYC).", "r²SCAN DFPT Γ-point phonons with their ground state (12 atoms, 252 k-points): 1.8 min on 16 vCPUs (AMD EPYC).", "Together these used 46 vCPU-minutes."]}}